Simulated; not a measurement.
{"formula": "VCrRuGe", "space_group": "F-43m", "property": "magnetocrystalline anisotropy and orbital moments", "method": {"name": "r²SCAN with spin–orbit coupling, by second variation with a local stand-in for r²SCAN's exchange–correlation kernel in the spins' response", "program": "dft", "known_error": "We haven't tested its orbital moments against measurements."}, "notes": ["Orbital moments are means over a site's atoms, within atomic spheres, in second variation, and positive where parallel to the atom's spin.", "The finest k-mesh has 729 points, with 42 empty bands and a smearing of 0.1 eV.", "The remaining notes are on the crystal's structure and ground state.", "r²SCAN puts the magnetic metals Cr, Fe and Co too low in energy beside many of their compounds, so one that has been made can seem unstable, most of all where that element is among its competing phases.", "r²SCAN can give a metal moments that are too large, or that the real one lacks, and can choose the wrong order."], "values": {"anisotropy_constant_MJ_per_m3": null, "spin_magnetisation_T": 0.22, "orbital_moments_μB": {"spins along a": {"V": -0.007, "Cr": 0.009, "Ru": 0.014}}}, "structure": {"cell": {"a": 5.942}, "sites": [["V", "4a", 0, 0, 0], ["Cr", "4c", 0.25, 0.25, 0.25], ["Ru", "4d", 0.75, 0.75, 0.75], ["Ge", "4b", 0.5, 0.5, 0.5]], "relaxed_in": "r²SCAN", "starting_structure": "a calculated one from the Open Quantum Materials Database"}, "ground_state": {"method": "r²SCAN", "program": "dft", "energy_above_hull_meV_per_atom": 59, "magnetic_order": "ferrimagnetic"}, "notes_on_the_results": {"notes": ["In the calculated order, spins are opposed in all of the Cr–V pairs at 2.57 Å. The real crystal's pattern can be another.", "Spin–orbit coupling is added to the collinear state by second variation. In r²SCAN the spin moments within atomic spheres are V −0.98, Cr 1.82, Ru 0.15 μB.", "The crystal and its order are cubic, so to second order in the coupling no direction is favoured. The fourth-order constant that is left isn't calculated. In a metal it is usually some hundredths of a MJ/m³, but can be much more where an atom has a large orbital moment."]}, "run_times": {"this_property": ["r²SCAN single point with force-theorem magnetic anisotropy (4 atoms, 9×9×9 k-mesh, spin-polarised): 37 s on 4 vCPUs (Intel Xeon)."]}}